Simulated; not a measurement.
{"formula": "NaEu3Ti4O12", "space_group": "Pm", "property": "Mössbauer parameters", "of": {"nucleus": "151Eu"}, "method": {"name": "r²SCAN", "program": "dft", "known_error": "In our tests its isomer shifts missed 26 measured ones by 1.3 mm/s on average, of a range of 14."}, "notes": ["The parameters are for atoms at rest. Velocities are for the γ ray of 21.54 keV. The coupling is eQVzz, for the ground level's tabulated quadrupole moment Q of +903 mb (Stone, IAEA, INDC(NDS)-0833, 2021). A site's number counts its element's sites in the structure's order.", "The isomer shift is against EuF₃, from the density at the nucleus by a straight line that is fitted to the measured shifts of 26 sites. It spreads the shifts of Eu(II) about half as widely again as they are measured. For Eu(III) it has held only in oxides and a fluoride. Beside Cl and Br, r²SCAN left that ion partly divalent, and its shift 4 mm/s too low. We haven't compared this nucleus's calculated couplings with measured ones.", "Spin–orbit coupling is left out, which can move the gradients at and beside Eu. In our tests it moved some heavy elements' by next to nothing, and Bi's in Bi₂Se₃ by over half.", "The gradients are those of the magnetic state, whose order, uneven filling of the orbitals or slight distortion can give a site a gradient or an asymmetry that the structure's symmetry forbids.", "In a metal, Eu that is really trivalent or of intermediate valence can come out too nearly divalent, with a shift that is several mm/s too low.", "The remaining notes are on the crystal's structure and ground state.", "r²SCAN can make the volume of a compound of divalent Eu 5% too small.", "r²SCAN can choose the wrong magnetic order in a metal."], "caution": "The crystal's structure or ground state is in some doubt; see the notes after the results.", "structure": {"cell": {"a": 5.457, "b": 7.735, "c": 5.477, "beta": 90.12}, "sites": [["Na", "1a", -0.0064, 0, 0.0127], ["Eu", "1a", 0.4921, 0, 0.5004], ["Eu", "1b", 0.5006, 0.5, 0.548], ["Eu", "1b", 0.9912, 0.5, 0.0521], ["Ti", "2c", 0.4897, 0.2442, 0.0261], ["Ti", "2c", 0.9943, 0.2466, 0.5313], ["O", "1a", 0.5585, 0, 0.0151], ["O", "1a", 0.9437, 0, 0.5383], ["O", "1b", 0.0577, 0.5, 0.5006], ["O", "1b", 0.44, 0.5, 0.0166], ["O", "2c", 0.2235, 0.218, 0.2377], ["O", "2c", 0.288, 0.2304, 0.729], ["O", "2c", 0.7197, 0.2787, 0.298], ["O", "2c", 0.7782, 0.2901, 0.7923]], "relaxed_in": "r²SCAN", "starting_structure": "a guess, made by putting other elements into another crystal's structure, and relaxing or resizing it with learned potentials"}, "values": {"sites": {"Eu1": {"isomer_shift_mm_per_s": -8.7, "quadrupole_coupling_mm_per_s": null}, "Eu2": {"isomer_shift_mm_per_s": -7.5, "quadrupole_coupling_mm_per_s": null}, "Eu3": {"isomer_shift_mm_per_s": -7.9, "quadrupole_coupling_mm_per_s": null}}, "mean_isomer_shift_mm_per_s": -8.0}, "ground_state": {"method": "r²SCAN", "program": "dft", "energy_above_hull_meV_per_atom": 0, "magnetic_order": "ferromagnetic", "kind_of_order_is_decided_in_this_method": false}, "notes_on_the_results": {"notes": ["At Eu1 the calculation gives a quadrupole coupling eQVzz of +7.87 mm/s, from Vzz = +6.26 at 81° to its shortest bond (to O) and η = 0.64, with Vzz in 10²¹ V/m².", "At Eu2 the calculation gives a quadrupole coupling eQVzz of +7.62 mm/s, from Vzz = +6.06 at 56° to its shortest bond (to O) and η = 0.78, with Vzz in 10²¹ V/m².", "At Eu3 the calculation gives a quadrupole coupling eQVzz of −14.91 mm/s, from Vzz = −11.9 at 42° to its shortest bond (to O) and η = 0.48, with Vzz in 10²¹ V/m².", "No quadrupole coupling is given as a value, since the f shell isn't half full, and this calculation can't be relied on for which of its orbitals are filled.", "No hyperfine field is given, since in our tests at Eu and Gd its contact part was 3 to 8 times the whole measured field.", "The remaining notes are on the crystal's structure and ground state.", "The magnetic order is undecided, since the lowest states are too close to rank with confidence.", "r²SCAN puts europium's filled 4f states too high, which often closes a gap, and then makes its magnetic order unreliable. In that functional the crystal's electrons nearly fill whole bands, so the real one may well be a semiconductor."]}, "run_times": {"this_property": ["r²SCAN single point with electric field gradients, 2 runs (20 atoms, spin-polarised): 29 min (392 k-points) and 32 min (810 k-points) on 32 vCPUs (Intel Xeon)."]}}